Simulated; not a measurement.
{"formula": "GeTe", "space_group": "R3m", "property": "vacancy", "of": {"defect": "Ge vacancy", "charge": 0}, "method": {"name": "r²SCAN+rVV10 supercell, relaxed in a fixed cell", "program": "dft", "known_error": "In 25 pure metals the vacancy's energy was 0.3 eV from the measured one on average and up to 1.1 eV off, and five vacancies other than O's in compounds with a gap were 0.2 to 1.1 eV too low; no alloy or metallic compound was checked, and of magnetic compounds only two oxides, whose O vacancies were 0.3 and 0.9 eV too high."}, "notes": ["It is in a supercell of 64 atoms that repeats every 12.0 Å.", "In the compound the chemical potential of Ge is at most its element's, and wherever it is lower, the vacancy costs less by as much.", "This functional tends to spread holes that may really be localised, with a distortion and a deep level, and no starting structure was made to localise a single one.", "Only the neutral defect was calculated, though in a crystal with a gap a charged one may cost less.", "The values leave out spin–orbit coupling.", "The remaining notes are on the crystal's structure and ground state.", "A real form can lie above another if it is made at high pressure or temperature. DFT can also misrank two forms, as r²SCAN puts rutile above anatase, and hcp Co above bcc.", "Without spin–orbit coupling, a narrow gap in r²SCAN+rVV10 of a compound of Sb, Te, Hg or Tl can be too wide as well as too narrow."], "caution": "Some of these results are doubtful; see the notes after them.", "values": {"formation_energy_with_its_atom_put_in_its_element_eV": 0.16, "the_same_with_no_atom_moved_eV": 0.4, "element_as": "Ge (space group Fd-3m)", "change_of_net_moment_muB": 0.0}, "structure": {"cell": {"a": 4.172, "c": 10.81}, "sites": [["Ge", "3a", 0, 0, 0], ["Te", "3a", 0, 0, 0.4677]], "relaxed_in": "r²SCAN+rVV10", "starting_structure": "a calculated one from the Materials Project"}, "ground_state": {"method": "r²SCAN+rVV10", "program": "dft", "energy_above_hull_meV_per_atom": 24, "magnetic_order": "none"}, "notes_on_the_results": {"notes": ["Relaxing moves the nearest atoms: 6 Te by 0.01 Å outwards.", "The crystal's gap in r²SCAN+rVV10 is 0.51 eV, and the vacancy leaves 2.0 holes in the valence band or near it. Electrons or holes crowd the band of so small a cell, and an estimate of that, 0.28 eV, has been taken off the energy. Even so, the vacancy's energy can lie 0.5 eV from a lone one's.", "A learned potential (PET-OMat) gave DFT its first guess, and found no other low minimum by pushing the atoms around this vacancy. Three further starting structures for DFT had a new bond between two of the vacancy's anions. Those gave no clearly lower form.", "The remaining notes are on the crystal's structure and ground state.", "The crystal lies 24 meV per atom above another structure of this formula, one from Alexandria in space group R-3m, whose strongest bonds, judged by their lengths, form layers."]}, "run_times": {"this_property": ["The learned potential PET-OMat, relaxations of a supercell with a vacancy (63 atoms, 1 defect position): 37 s on 16 vCPUs (AMD EPYC).", "r²SCAN+rVV10 relaxation in a fixed cell, 5 runs (2×2×2 k-mesh): from 50 s (64 atoms, 5 steps) to 2.0 min (63 atoms, 8 steps) on 16 vCPUs (AMD EPYC), summing to 6.5 min.", "r²SCAN+rVV10 single point, 10 runs (63 atoms): from 27 s (2×2×2 k-mesh) to 98 s (2×2×2 k-mesh, spin-polarised) on 16 vCPUs (AMD EPYC), summing to 11 min.", "r²SCAN+rVV10 single point, 2 runs (2 atoms): 6 s (256 k-points) and 8 s (864 k-points) on 4 vCPUs (AMD EPYC).", "Together these used 5.0 vCPU-hours.", "Its runs, timed or not, include those on the perfect crystal, but not any shared ones behind its element's energy."]}}